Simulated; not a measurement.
{"formula": "Li2BaZrS4", "space_group": "I-42m", "property": "relaxed structure and formation energy", "method": {"name": "r²SCAN", "program": "dft", "known_error": "On compounds other than oxides and halides in our tests, it missed measured formation enthalpies by 0.06 eV per atom and volumes by 1.6% on average. Its competing phases and elements may have used any of our builds. Put on one zero, their energies agreed within 0.13 meV per atom in nine of ten, but about one magnetic run in fifty ended in another state."}, "notes": ["A learned potential took the relaxation's first steps, and DFT finished it. No distortion of lower symmetry was looked for, except any that an order of spins or orbitals brings, so the crystal may be unstable against one.", "The hull is built from a list of measured and predicted phases of these elements, in the same method. Most of those were relaxed by a learned potential and then loosely by DFT, which in a few left the potential's cell as it was.", "In our tests the cohesive energies of 22 transition metals missed by 0.4 eV per atom on average, and a compound carries its elements' errors in proportion.", "Our list of phases has no other structure of this formula, so none was compared.", "The gap in r²SCAN is typically 20 to 30% too narrow, by our tests."], "values": {"formation_energy_eV_per_atom": -1.842, "energy_above_hull_meV_per_atom": 66, "cohesive_energy_eV_per_atom": 4.68, "band_gap_eV": 3.05, "gap_is_direct": false, "least_direct_gap_eV": 3.22, "density_g_per_cm3": 3.18, "volume_Å3_per_atom": 24.17, "magnetic_order": "none", "dimensions_of_bonding": 3, "is_polar": false, "nearest_neighbours_Å": {"Zr–S": 2.41, "Li–S": 2.54, "Ba–S": 3.19}, "neighbours": {"Li": "4 S at 2.54 Å [LiS₄, with angles of 94 and 149°]", "Ba": "8 S (4 at 3.19 and 4 at 3.38 Å) [BaS₈ triangular dodecahedron]", "Zr": "4 S at 2.41 Å [ZrS₄ tetrahedron]", "S": "1 Zr at 2.41 Å, 2 Li at 2.54 Å and 2 Ba at 3.19 and 3.38 Å"}, "shortest_distances_of_other_pairs_Å": {"Li–Ba": 3.99, "Li–Zr": 3.99}, "lowest_mixture_of_other_formulas": [{"formula": "Ba2ZrS4", "space_group": "I4/mmm", "share_of_atoms": 0.438, "formation_energy_eV_per_atom": -2.23, "structure_is_from": "the Materials Project"}, {"formula": "Li2ZrS3", "space_group": "C2/m", "share_of_atoms": 0.375, "formation_energy_eV_per_atom": -1.732, "structure_is_by_analogy": true}, {"formula": "Li2S", "space_group": "Fm-3m", "share_of_atoms": 0.188, "formation_energy_eV_per_atom": -1.511, "structure_is_from": "the Materials Project"}], "energy_above_that_mixture_meV_per_atom": 66}, "structure": {"cell": {"a": 6.81, "c": 8.341}, "sites": [["Li", "4d", 0, 0.5, 0.25], ["Ba", "2a", 0, 0, 0], ["Zr", "2b", 0, 0, 0.5], ["S", "8i", 0.2032, 0.2032, 0.3305]], "relaxed_in": "r²SCAN", "before_relaxation": {"source": "a calculated one from the Alexandria database", "space_group": "I-42m", "cell": {"a": 6.835, "c": 8.401}, "sites": [["Li", "4d", 0, 0.5, 0.25], ["Ba", "2a", 0, 0, 0], ["Zr", "2b", 0, 0, 0.5], ["S", "8i", 0.2033, 0.2033, 0.3304]]}}, "notes_on_the_results": {"notes": ["Through its 4 S, Li shares edges with 4 Ba, and corners with 4 Li (Li–S–Li 143°) and 4 Zr. Through its 8 S, Ba shares edges with 8 Li and 2 Zr, and corners with 8 Ba and 4 Zr. Through its 4 S, Zr shares edges with 2 Ba, and corners with 8 Li and 4 Ba.", "The formation energy is relative to bcc Li, bcc Ba, ω-Zr (lower in r²SCAN than its usual form) and orthorhombic S₈.", "No moments survive from a start with parallel spins.", "The band gap is indirect, from the zone-boundary point k = (0, 0, 1) to a point near k = (0.67, 0, 0). The least direct gap lies at a point near k = (0.14, 0, 1). Here k is in the reciprocal axes of the conventional cell."]}, "run_times": {"relaxation_and_ground_state": ["The learned potential PET-MAD, first guess at the structure, which DFT may not use (8 atoms): 18 s on 4 vCPUs (AMD EPYC).", "r²SCAN single point, 2 runs (8 atoms): 9 s (192 k-points) and 10 s (75 k-points, spin-polarised) on 4 vCPUs (Intel Xeon).", "r²SCAN relaxation (8 atoms, 75 k-points, 5 steps): 13 s on 4 vCPUs (Intel Xeon).", "r²SCAN single point with band energies, 3 runs (8 atoms, 75 k-points): from 8 s (bands at 15 k-points) to 17 s (bands at 60 k-points) on 4 vCPUs (Intel Xeon), summing to 34 s.", "Together these used 5.6 vCPU-minutes."]}}